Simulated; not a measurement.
{"formula": "Rb4PbO4", "space_group": "P-1", "property": "band gap under pressure", "method": {"name": "r²SCAN, from cells of slightly less and more volume with the shape and atoms relaxed, at 0 K", "program": "dft", "known_error": "In our tests of r²SCAN on nine mostly stiff crystals without moments, the gap's dE/d ln V was on average 1.0 eV from the measured one and its dE/dP 7 meV per GPa, though a soft crystal's error per GPa can be many times that."}, "notes": ["The slopes leave out spin–orbit coupling, which can change them.", "The remaining notes are on the crystal's structure and ground state.", "The gap in r²SCAN is typically 20 to 30% too narrow, by our tests."], "structure": {"cell": {"a": 6.861, "b": 6.887, "c": 10.253, "alpha": 71.52, "beta": 78.94, "gamma": 66.95}, "sites": [["Rb", "2i", 0.2168, 0.4636, 0.1191], ["Rb", "2i", 0.2407, 0.2627, 0.5303], ["Rb", "2i", 0.2513, 0.9164, 0.3333], ["Rb", "2i", 0.2774, 0.0077, 0.9407], ["Pb", "2i", 0.2789, 0.6544, 0.7466], ["O", "2i", 0.0319, 0.8008, 0.8794], ["O", "2i", 0.121, 0.6645, 0.5893], ["O", "2i", 0.4648, 0.3413, 0.8545], ["O", "2i", 0.4707, 0.8457, 0.6899]], "relaxed_in": "r²SCAN", "starting_structure": "a calculated one from the Materials Cloud three-dimensional crystals database, as copied in the data set Massive Atomic Diversity"}, "values": {"gap_slope_with_pressure_meV_per_GPa": 44.9, "gap_slope_with_log_volume_eV": -1.41, "least_direct_gap_slope_with_log_volume_eV": -1.41, "hydrostatic_bulk_modulus_GPa": 31.5}, "ground_state": {"method": "r²SCAN", "program": "dft", "energy_above_hull_meV_per_atom": 0, "band_gap_eV": 2.15, "band_gap_with_spin_orbit_eV": 2.16, "magnetic_order": "none"}, "notes_on_the_results": {"notes": ["With 2% less and more volume (steps of 0.02 in ln V), and the shape and atoms relaxed, the pressure changes by +0.66 and −0.60 GPa, which is a bulk modulus of 31.5 GPa. Each 1% of volume changes a by 0.31%, b by 0.27% and c by 0.36%, and the angles too.", "The r²SCAN gap changes by +29 meV when squeezed and by −28 meV when stretched, so dE/d ln V is −1.41 eV and dE/dP is 44.9 meV per GPa.", "The least direct gap changes by +28 meV when squeezed and by −28 meV when stretched, so its dE/d ln V is −1.41 eV and its dE/dP is 44.9 meV per GPa."]}, "run_times": {"this_property": ["r²SCAN relaxation in a fixed cell, 9 runs (18 atoms, 108 k-points): from 17 s (1 step) to 40 s (4 steps) on 16 vCPUs (AMD EPYC), summing to 4.9 min.", "r²SCAN single point with band energies, 3 runs (18 atoms, 24 k-points, bands at 76 k-points): 12 to 17 s each on 16 vCPUs (AMD EPYC), summing to 42 s.", "Together these used 89 vCPU-minutes."]}}